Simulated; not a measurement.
{"formula": "Sc6Rh5Cu", "space_group": "Immm", "property": "Bader charges", "method": {"name": "r²SCAN, with Bader's analysis of the density", "program": "our DFT code", "known_error": "In our tests on over 100 crystals, our DFT code's and VASP's mean charges of an element differed by 0.01 e in the median, and by about 0.3 e at most, in perchlorates, where our DFT code's match a calculation with all the electrons."}, "notes": ["Sites are numbered by element in the order of the structure's list, and are given only where an element's atoms differ by 0.05 e or more.", "A Bader charge is not an oxidation state: in a salt it's usually smaller, and in an alloy it also counts how the atoms share the space.", "Our own script averages the atoms' charges, and gives any maximum of the density on a bond between two like atoms of a non-metal or metalloid to those atoms.", "Electrons between the atoms, as in an electride, count as an atom's unless the density has a maximum there."], "structure": {"cell": {"a": 4.562, "b": 6.377, "c": 13.716}, "sites": [["Sc", "4g", 0, 0.2489, 0], ["Sc", "8l", 0, 0.2501, 0.3325], ["Rh", "2b", 0, 0.5, 0.5], ["Rh", "4i", 0, 0, 0.1659], ["Rh", "4j", 0.5, 0, 0.3333], ["Cu", "2c", 0.5, 0.5, 0]], "relaxed_in": "r²SCAN", "starting_structure": "a calculated one from the Alexandria database"}, "values": {"mean_charges_e": {"Sc": 1.56, "Rh": -1.67, "Cu": -1.02}, "charges_of_unlike_sites_e": {"Rh1": -1.72, "Rh2": -1.58, "Rh3": -1.73}, "mean_basin_volumes_Å3": {"Sc": 10.3, "Rh": 23.7, "Cu": 19.0}}, "ground_state": {"method": "r²SCAN", "program": "our DFT code", "energy_above_hull_meV_per_atom": 14, "magnetic_order": "none"}, "run_times": {"this_property": ["Our DFT code, r²SCAN single point with Bader charges (12 atoms, 480 k-points): 16 s on 16 vCPUs (AMD EPYC)."]}}